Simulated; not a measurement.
{"subject": "Segregation of Ru in place of Al to the Σ3 (111)[1-10] symmetric tilt boundary of RhAl (CsCl type)", "series": ["Guests in place of Al at the Σ3 (111)[1-10] symmetric tilt boundary of RhAl (CsCl type), in which the guest changes", "Ru in place of Al at the grain boundaries of RhAl (CsCl type), in which the boundary changes"], "method": "Plane-wave PAW r²SCAN, at a cutoff of 450 eV, with no spin–orbit coupling, zero-point energy or entropy. The periodic cell has 112 sites and one guest for every 0.61 nm² of the boundary, 8.4 Å from its images. Its size is fixed, and its second boundary, whose atoms are held, is 12.4 Å away. The learned potential PET-MAD proposed forms at the boundary from 24 starts. r²SCAN relaxed 2 of those forms, mostly the likeliest to be lowest. The perfect crystal, in a cell of 128 sites, was searched likewise. Throughout, the perfect crystal included, the guest replaces one Al atom. It may prefer another sort of site, which isn't compared here. A guest beside a vacancy wasn't tried, and a large one may lie lower there. Relaxations ran to 0.015 eV/Å, looser than the program's default, on 6 k-points with a Gaussian smearing of 0.25 eV. Each energy is a single point on 39 k-points, at a smearing of 0.15 eV, with a search for lower electronic states, extrapolated to no smearing. In those the program solves a few k-points and interpolates to the rest, which isn't its default, and the search's trials take a coarser mesh. The other cells' meshes are about as dense. The other methods are such single points on r²SCAN's lowest structures, scaled to their own volume of RhAl: PBEsol (360 eV, lengths × 0.9977) and RPBE (360 eV, lengths × 1.0142). Neighbours are an element's atoms up to 1.25 times as far as its nearest. A Bader charge is left out where the program warned that the basins are ill-defined. A segregation energy is a form's energy less that of the guest's lowest form in the perfect crystal, so a negative one means that the boundary binds it. Whether the guest would dissolve or precipitate isn't tested.", "known_errors": "In our tests on 6 cases in conducting compounds, twice the area moved the lowest segregation energy by 0.03 eV on average (3% of the mean size, and at most 0.05 eV), and the change in the work of separation by 0.02 eV on average (2% of the mean size, and at most 0.03 eV). Harder searches on other potentials found a form over 0.05 eV lower, in the bulk or at the boundary, in 1 of 20 random cases, and on the faces in 1 of 20. The wider cells were of NiAl, RuAl and TiN, the searches were in those, ZrN and TaN, and neither had a silicide or an antisite.", "lab_check": "Too few measurements could be compared to pass or fail our segregation energies in conducting compounds. Against the only one, a loosely measured free energy in NiAl, r²SCAN bound the guest too strongly, by 438% of the measured size.", "clean_boundary": {"method": "r²SCAN", "crystal": "CsCl type", "sigma": 3, "disorientation_deg": 60.0, "energy_J_m2": 1.667, "excess_volume_A": 0.4, "work_of_separation_J_m2": 3.26, "roomiest_hole_radius_A": 2.08, "roomiest_hole_radius_in_the_bulk_A": 1.67, "repeat_in_coincidence_cells": 1, "found_by": "A search of 989 trials on interatomic potentials, ranked by the learned PET-MAD, varied the grains' slide, the boundary's number of atoms and its repeat, at the crystal's composition. r²SCAN relaxed the lowest candidates, and this is the lowest of those that ended soundly, or the simplest that ties with it."}, "in_the_perfect_crystal": [{"form": "in place of Al", "r²SCAN": {"site_without_the_guest": {"neighbours": "8 Rh at a mean 2.58 Å and 6 Al at a mean 2.98 Å", "Voronoi_volume_A3": 13.2}, "guest_to_neighbours_A": {"Rh": [2.63, 2.63, 2.63, 2.63, 2.63, 2.63, 2.63, 2.63], "Al": [2.96, 2.96, 2.96, 2.96, 2.97, 2.97]}, "guest_Voronoi_volume_A3": 13.8, "largest_move_of_the_host_A": 0.06, "guest_Bader_charge_e": 0.1, "guest_Hirshfeld_moment_muB": 1.93}, "PBEsol": {"guest_Hirshfeld_moment_muB": 0.7}, "RPBE": {"guest_Hirshfeld_moment_muB": 1.3}}], "at_the_boundary": [{"form": "in place of Al, 1.2 Å from the plane (the roomiest site)", "such_places_per_nm2": 13.02, "r²SCAN": {"site_without_the_guest": {"neighbours": "4 Al at a mean 2.75 Å and 7 Rh at a mean 2.60 Å", "Voronoi_volume_A3": 13.6}, "guest_to_neighbours_A": {"Al": [2.32], "Rh": [2.61, 2.62, 2.62, 2.66, 2.77, 2.77, 2.78]}, "guest_Voronoi_volume_A3": 14.5, "largest_move_of_the_host_A": 0.12, "guest_Hirshfeld_moment_muB": 1.85, "segregation_energy_eV": -0.61}, "PBEsol": {"guest_Hirshfeld_moment_muB": 1.39}, "RPBE": {"guest_Hirshfeld_moment_muB": 1.65}}, {"form": "in place of Al, 2.7 Å from the plane (the tightest site)", "such_places_per_nm2": 13.02, "r²SCAN": {"site_without_the_guest": {"neighbours": "8 Rh at a mean 2.61 Å and 6 Al at a mean 2.93 Å", "Voronoi_volume_A3": 13.3}, "guest_to_neighbours_A": {"Rh": [2.6, 2.6, 2.6, 2.68, 2.68, 2.68, 2.71, 2.72], "Al": [2.81, 2.81, 2.81, 3.03, 3.03, 3.03]}, "guest_Voronoi_volume_A3": 13.8, "largest_move_of_the_host_A": 0.07, "guest_Hirshfeld_moment_muB": 1.98, "segregation_energy_eV": -0.12}}], "lowest_form": {"segregation_energy_eV": {"r²SCAN": -0.61, "PBEsol": -0.4, "RPBE": -0.5}, "agreement": "The methods agree on the sign. In r²SCAN, PBEsol and RPBE the boundary binds the guest. They span 0.21 eV, or 34% of the largest."}, "structure": {"about": "The lowest form at the boundary, relaxed in r²SCAN, in Å, from the guest outwards. The boundary is normal to z.", "cell": [[8.425, 0.0, 0.0], [4.212, 7.296, 0.0], [0.0, 0.0, 24.867]], "atoms": "Ru 0.00 0.00 0.00; Al 0.00 -0.01 2.32; Rh -2.13 1.23 -0.90; Rh 2.13 1.23 -0.90; Rh 0.00 -2.46 -0.89; Rh 0.00 0.00 -2.66; Rh 0.00 2.55 1.09; Rh 2.21 -1.27 1.09; Rh -2.21 -1.27 1.09; Al 0.00 2.41 -1.64; Al -2.09 -1.21 -1.63; Al 2.09 -1.21 -1.64; Rh 2.10 1.21 3.00; Rh -2.11 1.21 3.00; Rh 0.00 -2.43 3.00; Al 0.00 -2.43 -3.42; Al -2.10 1.21 -3.43; Al 2.11 1.21 -3.43; Al 2.11 3.64 -0.16; Al 4.21 0.00 -0.16; Al 0.00 2.43 3.78; Al 2.11 -1.22 3.78; Al -2.11 -1.22 3.78; Rh 0.00 0.00 4.75; Al 2.10 3.65 2.29; Al -2.10 3.65 2.29; Al -4.21 -0.01 2.29; Rh -4.21 -2.43 -0.88; Rh -2.11 -1.22 -4.31; Rh 2.11 -1.22 -4.31; Rh 0.00 2.44 -4.31; Rh -4.21 -0.01 -2.63; Rh -2.11 -3.65 -2.63; Rh 4.21 2.43 1.08; Al 4.21 2.43 -1.66; Al 0.00 0.00 -5.15; Rh -4.21 -2.43 3.03; Al -4.21 -2.43 -3.42; Al 2.11 1.22 5.54; Al -2.11 1.22 5.54; Al 0.00 -2.44 5.54; Al 4.21 2.43 3.77; Rh 2.11 3.64 4.75; Rh 4.21 0.00 4.75; Rh 0.00 -2.43 -6.02; Rh -2.11 1.22 -6.02; Rh 2.11 1.22 -6.02; Rh 4.21 2.43 -4.31; Al -2.11 -3.65 -5.16; Al -4.21 0.00 -5.16; Rh 0.00 2.43 6.43; Rh 2.10 -1.22 6.43; Rh -2.10 -1.22 6.43; Al 0.00 0.00 7.29; Al 6.31 3.64 -0.16; Al 2.11 -1.21 -6.89; Al -2.11 -1.21 -6.89; Al 0.00 2.43 -6.89; Al -4.21 -2.43 5.56; Rh 0.00 0.00 -7.69; Rh -4.21 -2.43 -6.02; Rh -6.31 -3.65 -2.63; Rh 4.21 2.43 6.43; Al 2.11 3.65 7.28; Al 4.21 0.00 7.28; Al 4.21 2.43 -6.90; Rh 2.11 1.22 8.14; Rh 0.00 -2.43 8.14; Rh -2.11 1.22 8.14; Rh 6.32 3.64 4.75; Rh -2.11 -3.65 -7.70; Rh 2.11 -3.65 -7.70; Rh 4.21 0.00 -7.70; Al -6.32 -3.65 -5.16; Al 0.00 -2.43 -8.66; Al 2.11 1.22 -8.66; Al -2.11 1.22 -8.66; Al -2.11 -1.21 9.02; Al 2.11 -1.21 9.02; Al 0.00 2.43 9.02; Rh -4.21 -2.43 8.14; Rh 2.11 -1.21 -9.44; Rh -2.11 -1.21 -9.44; Rh 0.00 2.43 -9.44; Rh 0.00 0.00 9.82; Al -4.21 -2.43 -8.66; Al 0.00 0.00 -10.15; Al 4.21 2.43 9.02; Al 6.32 3.65 7.28; Rh 4.21 2.43 -9.44; Rh -2.11 -3.65 9.82; Rh 2.11 -3.65 9.82; Rh 4.21 0.00 9.82; Al 2.11 -3.65 -10.15; Al -2.11 -3.65 -10.15; Al 4.21 0.00 -10.15; Al 0.00 -2.43 10.79; Al 2.11 1.22 10.79; Al -2.11 1.22 10.79; Rh 0.00 -2.43 -11.37; Rh 2.11 1.22 -11.37; Rh -2.11 1.22 -11.37; Rh 2.11 -1.21 11.56; Rh -2.11 -1.21 11.56; Rh 0.00 2.43 11.56; Al -4.21 -2.43 10.79; Al 0.00 0.00 12.27; Rh -4.21 -2.43 -11.37; Rh 4.21 2.43 11.56; Al 2.11 -3.65 12.27; Al -2.11 -3.65 12.27; Al 4.21 0.00 12.27"}, "run_times": ["relaxations with the learned potential PET-MAD, which propose the guest's sites, 2 runs (112 to 128 atoms): 45 to 100 s each on 16 vCPUs (AMD EPYC, Intel Xeon).", "r²SCAN relaxation, 9 runs (112 to 128 atoms): 104 to 916 s each on 8 vCPUs (AMD EPYC, Intel Xeon).", "r²SCAN single point, with a search for lower electronic states, in the DFT code, 3 runs (112 to 128 atoms): 29 to 36 s each on one H100.", "r²SCAN single point, with a search for lower electronic states, in the DFT code, 4 runs (112 to 128 atoms): 398 to 1,654 s each on 16 vCPUs (AMD EPYC, Intel Xeon).", "PBEsol stresses of the perfect crystal, for its lattice, in the DFT code (2 atoms): 10 s on 16 vCPUs (AMD EPYC).", "PBEsol single point, with a search for lower electronic states, in the DFT code (128 atoms): 287 s on 16 vCPUs (Intel Xeon).", "PBEsol single point, with a search for lower electronic states, in the DFT code, 2 runs (112 to 128 atoms): 18 to 21 s each on one H100.", "RPBE stresses of the perfect crystal, for its lattice, in the DFT code (2 atoms): 8 s on 16 vCPUs (AMD EPYC).", "RPBE single point, with a search for lower electronic states, in the DFT code (128 atoms): 145 s on 16 vCPUs (AMD EPYC).", "RPBE single point, with a search for lower electronic states, in the DFT code (128 atoms): 17 s on one H200.", "r²SCAN single point, with a search for lower electronic states, in the DFT code (112 atoms): 775 s on 8 vCPUs (Intel Xeon).", "r²SCAN single point, with a search for lower electronic states, in the DFT code, in which at least one calculation stopped for want of memory, 2 runs (112 atoms): 778 to 1,396 s each on 8 vCPUs (AMD EPYC, Intel Xeon).", "PBEsol single point, with a search for lower electronic states, in the DFT code (112 atoms): 294 s on 8 vCPUs (Intel Xeon).", "RPBE single point, with a search for lower electronic states, in the DFT code (112 atoms): 25 s on one H100.", "RPBE single point, with a search for lower electronic states, in the DFT code (112 atoms): 403 s on 8 vCPUs (Intel Xeon)."]}